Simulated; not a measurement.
{"formula": "Rb2FeO4", "space_group": "Pnma", "property": "refractive index and optical absorption", "method": {"name": "r²SCAN+U by independent particles, moved to HSE06's gap, without excitons, local fields, phonons or spin–orbit coupling", "program": "dft", "known_error": "We have no test on magnets, and in our tests on 54 other crystals with direct gaps over 1.2 eV, it missed the refractive index measured below the gap by 3% on average."}, "notes": ["In a magnet one shift for all transitions is crude, and those within an ion's own shell, which colour many such crystals, are missing.", "The onsets share the error of HSE06's gap. In our tests on 44 magnetic insulators of 3d metals, HSE06 missed the measured gap, mostly an edge of absorption, by 0.7 eV on average, and was usually too wide.", "Coordinates of k are in the reciprocal axes of the conventional cell.", "The remaining notes are on the crystal's structure and ground state.", "In our tests on oxides, the gap in r²SCAN with a U missed measured ones by 0.5 eV on average, and was about as often too wide as too narrow.", "r²SCAN+U can choose the wrong magnetic order, or give one to a crystal that really has none."], "caution": "The crystal's structure or ground state is in some doubt; see the notes after the results.", "values": {"refractive_index_at_long_wavelengths": 1.87, "electronic_permittivity": 3.49, "refractive_index_at_589_nm": 1.94, "refractive_index_at_589_nm_by_polarisation": {"along a": 1.96, "along b": 1.94, "along c": 1.93}, "birefringence_at_long_wavelengths": 0.022, "birefringence_at_589_nm": 0.025, "abbe_number": 15, "onset_of_direct_absorption_at_1_per_μm_eV": 3.57, "onset_above_band_gap_eV": 0.0, "onset_of_direct_absorption_at_10_per_μm_eV": 3.7, "direct_absorption_at_589_nm_per_μm": 0, "efficiency_of_an_ideal_solar_cell_0.5_μm_thick_by_direct_absorption_percent": 1.0}, "structure": {"cell": {"a": 8.006, "b": 6.001, "c": 10.625}, "sites": [["Rb", "4c", 0.0171, 0.25, 0.1943], ["Rb", "4c", 0.3354, 0.25, 0.908], ["Fe", "4c", 0.2649, 0.25, 0.579], ["O", "4c", 0.2035, 0.25, 0.4313], ["O", "4c", 0.4689, 0.25, 0.5886], ["O", "8d", 0.1894, 0.0268, 0.6479]], "relaxed_in": "r²SCAN+U (U = 2.5 eV on Fe)", "starting_structure": "a calculated one from the Materials Project"}, "ground_state": {"method": "r²SCAN+U", "program": "dft", "energy_above_hull_meV_per_atom": 60, "magnetic_order": "antiferromagnetic", "kind_of_order_is_decided_in_this_method": false}, "notes_on_the_results": {"notes": ["Every transition is moved up by 1.39 eV, which makes the least direct gap 3.57 eV, as in HSE06. That is also its band gap.", "The transition across r²SCAN+U's least direct gap, at the zone-boundary point k = (0.5, 0, 0), is weak: its Kane energy 2|p|²/m is 0.10 eV, as a mean over polarisations (0.00 along a, 0.29 along b and 0.00 along c). The first transition at that point whose mean Kane energy is 1 eV or more lies 2.42 eV higher.", "The polarisations' onsets lie close together: their spread, from where one reaches 1 per μm to where all do, is 0.02 eV.", "Up to 11 eV, the mean ε₂, smoothed by 0.1 eV, has 7 peaks, of which the lowest in energy and the most prominent are 2.1 at 3.8 eV, 5.2 at 4.6 eV, 5.5 at 6.1 eV and 7.0 at 6.9 eV.", "The remaining notes are on the crystal's structure and ground state.", "The magnetic order is undecided, since the lowest states are too close to rank with confidence.", "The gap depends on the order: in r²SCAN+U and on the same k-points, another state, with a net moment of 2.0 μB per formula unit, has a gap that is 0.14 eV narrower."]}, "run_times": {"this_property": ["HSE06 single point with band energies (28 atoms, 18 k-points, bands at 8 k-points, spin-polarised): 2.9 min on 16 vCPUs (Intel Xeon).", "r²SCAN+U single point with independent-particle optics (28 atoms, 96 k-points, 48-point k-mesh for the optics, 237 bands, k·p interpolation between the k-points, spin-polarised): 3.6 min on 16 vCPUs (Intel Xeon).", "r²SCAN+U single point with independent-particle optics (28 atoms, 96 k-points, 1 k-point for the optics, 64 empty bands, spin-polarised): 3.1 min on 16 vCPUs (Intel Xeon).", "Together these used 2.6 vCPU-hours."]}}